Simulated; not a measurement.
{"what": "The least recoil energy that knocks H off a surface, as in sputtering and in the ion step of plasma atomic layer etching", "surface": "bare Mo(110), then modified (added H: 6 in the cell, or 7.2 per nm²)", "kick": "It's given to the H atom, along the outward normal.", "series": "Other records change the material, its ending, the modifier, its coverage, the kicked atoms or the angle.", "method": "Born–Oppenheimer molecular dynamics in plane-wave PAW DFT, with r²SCAN in VASP, a cutoff of 400 eV and no dipole correction. It has a shifted 2×2 mesh, Gaussian smearing of 0.2 eV, whose free energy it follows, and the PAW files H and Mo.", "search": "The kicked atoms are given one common velocity, and the rest start still, at 0 K. Velocity Verlet moves them on VASP's forces, with no thermostat and a time step that keeps each move under about 0.1 Å. As bonds stretch, the electrons are solved again from spin-polarised starts, and a lower state is taken. A trial near the threshold then goes back to about where that state became the lower. The energy that it still gains is added to the outward motion of the kicked atoms and their ligands. A trial ends once the leading atom has turned back, or has come clear, with whatever it carries, by 2.5 Å more than the covalent radii's sum and at least 4 Å, or by 0.8 Å less once it's over the whole slab and pulled by under 0.2 eV/Å. One that does neither in 1.6 ps or 700 steps, or that nears the slab's next image, counts as not leaving. One that is clear counts as leaving if it has energy to spare. That is its kinetic energy along the normal, less the binding that remains and the numerical drift of the total energy, of which a hot molecule, or one with atoms that weren't kicked, is charged only its rise's share. The binding comes from the slab and the fragment calculated apart, each neutral and as it stands. Kicks are tried until one that takes it off and one that doesn't lie within 6%. That assumes that a stronger kick never does less, which can fail where the atom runs into others or can take them with it. Where that seemed likely, a weaker kick was tried too.", "limits": "This is one site and one direction, and counts only the first flight. What leaves is taken to be neutral, and the electrons stay in their lowest state that was found. Their total spin is free to change, which a real flight may be too quick for, and would then cost more. There are no vibrations, which would spread the threshold, and no spin–orbit coupling, which would lower it for a heavy open-shell atom. It isn't the ion energy at which sputtering begins, since an ion passes on only part of its energy, and that has to be turned outwards.", "check_against_measurements": "Three thresholds in r²SCAN were checked against electron-beam damage. A threshold's largest part is the energy to free an atom, which was checked by 24 elements' cohesive energies, without zero-point or spin–orbit terms. In r²SCAN those are a mean of 0.36 eV (6%) off, and the differences between elements 0.51 eV (25%), of which 94% have the right sign. The three thresholds meet the marks that were set beforehand, but those differences miss theirs, of 20%, so a comparison between elemental solids is rough. Its bonds to other elements weren't checked.", "slab": "Mo₆₀H₆, over 84 Å². The slab was cut from the bulk crystal, with 5 atomic layers. The lowest 2 are held at the bulk's places. The modified layer is the lowest, in r²SCAN+rVV10 in our DFT code, of those that learned potentials proposed after 10,857 trial structures. A plasma leaves a layer that is less ordered, and often thicker. Its lattice is r²SCAN+rVV10's, from our DFT code. Its free atoms were relaxed in r²SCAN in VASP, to a largest force of 0.02 eV/Å.", "threshold_in_r²SCAN": {"eV": 3.23, "between_eV": [3.145, 3.318], "found": "as the middle of those two kicks, to within 2.7%", "the_H_leaves_just_above_it_as": "H", "ratio_to_the_frozen_removal_energy": 1.01}, "the_kicked_atoms": {"about": "In r²SCAN, before the kick. Bonds are judged by distance, up to 1.25 times the covalent radii's sum, but none is counted between a compound's cations, and only one for an H on a non-metal. Bader's charges scatter by about 0.1 e between like atoms.", "kicked_mass_Da": 1.0, "depth_of_the_H_under_the_highest_atom_Å": 0.0, "bonds_to_the_rest_Å": {"H–Mo": [1.94, 2.03, 2.03]}, "Bader_charges_e": {"the_kicked_H": -0.43, "mean_of_the_atoms_that_hold_it": {"Mo": 0.21}}}, "frozen_removal_energy": {"about": "The energy to take the kicked atoms far away with every atom frozen, theirs and the slab's, as single points on the r²SCAN structure. The slab and the free atoms are each neutral, and each the lowest that a few starting spins led to. The other methods start from r²SCAN's electronic states, and only rVV10 has long-range dispersion. Nothing relaxes, so it's more than a desorption energy.", "eV": {"r²SCAN": 3.21, "r²SCAN+rVV10": 3.25, "PBEsol": 3.3, "RPBE": 2.95}, "the_methods": "agree that it costs energy", "spread_eV": 0.35, "spread_%_of_r²SCAN's": 11.0, "moments_in_r²SCAN_μB": {"free H": 1, "the slab that is left": 0.01}}, "trials_in_r²SCAN": [{"kick_eV": 3.145, "outcome": "the H turned back", "after_fs": 44, "steps_calculated": 42, "highest_rise_Å": 2.57, "gained_by_changes_of_spin_state_eV": 0.01, "drift_of_the_total_energy_%_of_the_kick": -0.5}, {"kick_eV": 3.318, "outcome": "H leaves", "after_fs": 22, "steps_calculated": 35, "highest_rise_Å": 2.69, "kinetic_energy_along_the_normal_eV": 0.15, "binding_that_remains_eV": 0.09, "spare_eV": 0.08, "gained_by_changes_of_spin_state_eV": 0.01, "drift_of_the_total_energy_%_of_the_kick": -0.5}, {"kick_eV": 4.79, "outcome": "H leaves", "after_fs": 12, "steps_calculated": 34, "highest_rise_Å": 2.67, "kinetic_energy_along_the_normal_eV": 1.64, "binding_that_remains_eV": 0.09, "spare_eV": 1.57, "gained_by_changes_of_spin_state_eV": 0.01, "drift_of_the_total_energy_%_of_the_kick": -0.3}], "the_slowest_flight_that_left": {"about": "In r²SCAN, after the kick of 3.318 eV. The rise, the kinetic energy and the pull are along the normal, for the centre of mass of the kicked atoms with any ligands that hung on them, less any that have broken away. Their moment is that within the PAW spheres, which hold only part of it.", "columns": ["fs", "rise_Å", "kinetic_energy_eV", "the_cell's_potential_energy_eV", "pull_back_eV_per_Å", "moment_μB"], "rows": [[2.19, 0.54, 2.81, 0.51, 1.67, 0.0], [4.73, 1.07, 1.79, 1.52, 2.0, 0.0], [7.45, 1.5, 0.96, 2.33, 1.77, 0.0], [12.22, 2.02, 0.4, 2.88, 0.65, 0.31], [19.29, 2.52, 0.19, 3.08, 0.26, 0.35]], "hardest_pull_eV_per_Å": 2.02, "at_a_rise_of_Å": 0.98, "as_H_comes_clear": {"angle_from_the_normal_deg": 18, "kinetic_energy_of_its_sideways_motion_eV": 0.02, "kinetic_energy_of_the_slab_eV": 0.01, "largest_move_of_an_atom_of_the_slab_Å": 0.04}}, "least_energy_of_a_particle_that_could_give_the_kick": {"about": "By the kinematics of one elastic head-on collision, from the r²SCAN threshold. They hold only for one direct hit from behind the atom, as by an electron that has crossed a thin foil, and aren't thresholds for a plasma's ions.", "an_ion_eV": {"He": 5.03, "Ne": 17.8, "Ar": 33.7, "Kr": 68.8, "Xe": 107.0}, "an_electron_keV": 1.48}, "tests_of_the_method": {"The frozen removal energy in r²SCAN on a shifted 4×4 mesh": {"eV": 3.18, "difference_eV": -0.03, "difference_%": -0.9}}, "structure": {"about": "In Å, with atoms counted from 0.", "cell": [[10.428, 0.0, 0.0], [-3.792, 8.044, 0.0], [0.0, 0.0, 24.0]], "symbols": ["Mo", "Mo", "Mo", "Mo", "Mo", "Mo", "Mo", "Mo", "Mo", "Mo", "Mo", "Mo", "Mo", "Mo", "Mo", "Mo", "Mo", "Mo", "Mo", "Mo", "Mo", "Mo", "Mo", "Mo", "Mo", "Mo", "Mo", "Mo", "Mo", "Mo", "Mo", "Mo", "Mo", "Mo", "Mo", "Mo", "H", "H", "Mo", "Mo", "Mo", "Mo", "Mo", "Mo", "Mo", "Mo", "Mo", "Mo", "Mo", "Mo", "H", "H", "Mo", "Mo", "Mo", "Mo", "Mo", "Mo", "Mo", "Mo", "Mo", "Mo", "Mo", "Mo", "H", "H"], "positions": [[-0.474, 4.692, 2.0], [0.0, 7.373, 2.0], [1.422, 0.67, 2.0], [1.896, 3.352, 2.0], [2.37, 6.033, 2.0], [4.266, 2.011, 2.0], [4.74, 4.692, 2.0], [5.214, 7.373, 2.0], [6.636, 0.67, 2.0], [7.11, 3.352, 2.0], [-2.844, 6.033, 2.0], [-0.948, 2.011, 2.0], [0.948, 5.362, 4.223], [5.214, 0.0, 4.223], [2.844, 1.341, 4.223], [3.318, 4.022, 4.223], [3.792, 6.703, 4.223], [5.688, 2.681, 4.223], [6.162, 5.362, 4.223], [0.0, 0.0, 4.223], [8.058, 1.341, 4.223], [-1.896, 4.022, 4.223], [-1.422, 6.703, 4.223], [0.474, 2.681, 4.223], [2.37, 6.033, 6.444], [6.636, 0.67, 6.451], [4.266, 2.011, 6.445], [4.74, 4.692, 6.452], [3.785, 6.7, 8.695], [8.053, 1.348, 8.67], [5.695, 2.684, 8.695], [6.166, 5.355, 8.67], [5.214, 7.373, 10.774], [-0.948, 2.011, 10.853], [7.11, 3.352, 10.847], [-2.844, 6.033, 10.853], [6.433, 4.789, 11.964], [7.786, 1.913, 11.963], [7.11, 3.351, 6.444], [11.376, -2.011, 6.451], [9.006, -0.67, 6.445], [9.48, 2.011, 6.452], [8.525, 4.019, 8.695], [12.793, -1.333, 8.67], [10.435, 0.003, 8.695], [10.906, 2.673, 8.67], [9.954, 4.692, 10.774], [3.792, -0.671, 10.853], [11.849, 0.67, 10.847], [1.896, 3.352, 10.853], [11.172, 2.108, 11.964], [12.526, -0.768, 11.963], [8.058, 8.714, 6.444], [12.324, 3.352, 6.451], [9.954, 4.692, 6.445], [10.428, 7.373, 6.452], [9.472, 9.382, 8.695], [13.741, 4.03, 8.67], [11.383, 5.365, 8.695], [11.854, 8.036, 8.67], [10.902, 10.055, 10.774], [4.74, 4.692, 10.853], [12.797, 6.033, 10.847], [2.844, 8.714, 10.853], [12.12, 7.471, 11.964], [13.474, 4.594, 11.963]], "held_atoms": [0, 1, 2, 3, 4, 5, 6, 7, 8, 9, 10, 11, 12, 13, 14, 15, 16, 17, 18, 19, 20, 21, 22, 23], "kicked_atoms": [36], "direction_of_the_kick": [0, 0, 1], "moves_of_over_0.2_Å_by_the_end_of_the_trial_at_3.318_eV": {"H 36": [0.14, -0.28, 2.69]}}, "run_times": ["r²SCAN relaxation in VASP (66 atoms): 595 s on 32 vCPUs (AMD EPYC).", "single point in VASP (r²SCAN), 6 runs (65 to 66 atoms): 254 to 1,260 s each on 32 vCPUs (AMD EPYC, Intel Xeon).", "single points of a free atom or molecule in VASP, in several spin states (r²SCAN) (1 atoms): 19 s on 16 vCPUs (Intel Xeon).", "a leg of a r²SCAN trajectory in VASP, 3 runs (66 atoms): 2,954 to 4,111 s each on 32 vCPUs (AMD EPYC, Intel Xeon).", "single points in VASP (r²SCAN, r²SCAN+rVV10, PBEsol, RPBE), 2 runs (65 to 66 atoms): 235 to 347 s each on 32 vCPUs (AMD EPYC, Intel Xeon).", "single points of a free atom or molecule in VASP, in several spin states (r²SCAN, r²SCAN+rVV10, PBEsol, RPBE) (1 atoms): 44 s on 16 vCPUs (Intel Xeon).", "r²SCAN single point in VASP, with Bader's charges by critic2 (66 atoms): 226 s on 32 vCPUs (AMD EPYC)."]}